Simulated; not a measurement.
{"material": "amorphous As₂₁In₁₇Se₅₆S₆", "family": "infrared chalcogenide glasses", "design": {"base": "Se", "second": "As", "second_percent": 21, "third": "S", "third_percent": 6, "fourth": "In", "fourth_percent": 17}, "nominal_atomic_percent": {"As": 21.0, "In": 17.0, "S": 6.0, "Se": 56.0}, "method": "One cell of this glass, which learned potentials quenched from the melt and DFT then relaxed. One cell's values scatter about the glass's. The melts were cooled under a load, which was chosen to bring six trial glasses near their measured densities. So fast a quench leaves more disorder than a real glass has, and the composition may really crystallise or unmix. VASP then calculated the cells in r²SCAN+rVV10 at one k-point, without spin. A cell counts as relaxed if no force is over 0.15 eV/Å. A learned potential proposes how the ions follow a strain or a field, and directions in which it slides are pinned. That can leave one cell's modulus a fifth too high. The moduli are Voigt's averages, an upper bound. Neighbours are counted within 0.4 Å of the sum of their covalent radii but not across four-membered rings, and their means are over the atoms. The mean bond length averages each kind of bond's median. The formation energy is from the elements' crystals and molecules, whose runs had their own cutoff and k-meshes, with no correction. The electrons' responses are plain r²SCAN's. The spectrum is of independent electrons on a finer mesh, with the empty bands raised by HSE06's shift. Tauc's line is fitted where α is 100,000 to 400,000 per cm. The index is at 1550 nm, from that spectrum alone. The index leaves out the defects' absorption, below the Tauc gap or under 0.25 eV in r²SCAN. A nearly gapless cell's index can be a fifth from the others'.", "check_against_measurements": {"summary": "Against measurements on chalcogenide films and glasses, this method's mean error, and its root-mean-square error in a change, were: density 3% low and 4% (32 cases, and 1 with no value); Young's modulus 14% low and 20% (32 cases); index 7% high and 11% (18 cases); dielectric constant κ 4% high and 24% (8 cases, and 2 with no value); Tauc gap 22% low and 29% (27 cases). Over amorphous materials of all sorts, they were 1% high and 2% for 50 bond lengths, and 1% high and 13% for 53 coordination numbers. Between like materials the Tauc gap did no better than predicting no change. There were too few cases to judge dielectric constant κ. No formation energy or thermal conductivity was compared.", "properties": {"density": {"bar": "met", "least_change_taken_as_resolved": "10%"}, "Young's modulus": {"bar": "missed, with an error in a change of 20%, against a bar of 13% and 44% for predicting no change", "least_change_taken_as_resolved": "22%"}, "refractive index": {"bar": "missed, with an error in a change of 11%, against a bar of 3.5% and 22% for predicting no change", "least_change_taken_as_resolved": "13%"}, "mean bond length": {"bar": "missed, with an error in a change of 2.7% among films, against a bar of 2% and 22% for predicting no change", "least_change_taken_as_resolved": "4%"}, "mean coordination number": {"bar": "missed, with an error in a change of 13% (15% among films), against a bar of 10% and 69% for predicting no change", "least_change_taken_as_resolved": "17%"}}, "failed": {"Tauc gap, between like materials": "an error in a change of 29%, against a bar of 9% and 24% for predicting no change"}}, "atoms_in_the_cell": {"As": 21, "In": 17, "S": 6, "Se": 56}, "density_g_per_cm3": 4.895, "youngs_modulus_gpa": 25.21, "mean_coordination": 3.02, "mean_bond_length_angstrom": 2.577, "formation_energy_ev_per_atom": -0.24, "bulk_modulus_gpa": 19.608, "shear_modulus_gpa": 9.804, "failures": [], "structure_from_the_learned_potential": {"cubic_cell_side_angstrom": 14.009, "positions_angstrom": {"As": [[8.688, 1.779, 8.693], [13.871, 9.622, 5.865], [2.891, 8.898, 8.387], [8.949, 2.279, 2.766], [4.329, 1.635, 11.717], [6.114, 11.619, 8.014], [13.568, 4.597, 10.821], [0.348, 4.557, 4.593], [7.424, 10.902, 11.353], [11.86, 13.99, 11.198], [5.345, 10.43, 4.152], [9.574, 5.656, 2.015], [13.046, 6.826, 2.397], [2.417, 12.365, 2.832], [11.424, 7.421, 13.217], [3.429, 2.366, 1.377], [3.078, 5.168, 11.264], [2.607, 13.407, 7.869], [12.09, 12.182, 4.39], [11.193, 13.459, 2.322], [3.024, 12.286, 0.364]], "In": [[13.885, 6.701, 7.627], [9.548, 2.054, 12.69], [13.422, 10.993, 0.211], [7.159, 7.174, 4.46], [7.597, 3.829, 5.777], [14.002, 1.198, 0.487], [9.117, 12.425, 6.195], [1.885, 1.158, 4.893], [5.116, 8.113, 11.325], [0.913, 3.309, 7.808], [6.674, 4.604, 9.74], [8.857, 7.461, 10.655], [3.852, 5.329, 3.359], [7.58, 8.762, 0.107], [13.002, 13.244, 8.014], [1.245, 8.252, 12.42], [2.162, 8.903, 2.702]], "S": [[4.762, 8.62, 3.026], [1.893, 6.475, 2.386], [8.218, 10.483, 1.852], [1.028, 6.378, 10.496], [2.108, 3.429, 3.71], [11.967, 1.502, 2.078]], "Se": [[1.153, 13.266, 9.691], [12.518, 4.677, 8.634], [13.691, 9.943, 2.527], [0.393, 9.329, 8.301], [9.359, 9.721, 12.261], [4.92, 4.217, 1.263], [12.239, 2.013, 12.512], [0.981, 12.987, 13.269], [2.065, 8.94, 5.343], [3.982, 10.727, 7.103], [5.47, 3.726, 12.007], [6.83, 2.251, 3.836], [9.174, 3.482, 10.47], [6.447, 2.687, 7.943], [4.391, 6.146, 9.484], [3.421, 6.806, 13.079], [8.086, 6.338, 8.433], [11.406, 6.874, 10.883], [11.727, 1.205, 9.148], [10.24, 10.746, 4.542], [7.09, 6.636, 12.429], [3.015, 9.712, 10.61], [4.945, 12.695, 9.933], [8.024, 2.836, 0.59], [5.706, 10.291, 12.972], [8.896, 13.858, 2.781], [12.558, 4.509, 2.822], [1.1, 2.79, 10.337], [9.516, 13.678, 11.67], [0.921, 12.872, 6.176], [6.463, 11.64, 2.289], [4.741, 0.837, 13.951], [6.251, 0.456, 10.792], [9.505, 11.794, 8.699], [1.648, 3.111, 13.951], [11.725, 11.077, 8.77], [3.072, 1.776, 7.214], [9.216, 5.765, 5.138], [4.006, 13.829, 3.783], [0.583, 13.885, 2.824], [13.525, 2.529, 5.658], [11.127, 12.267, 0.323], [13.553, 6.469, 13.95], [7.329, 6.656, 1.858], [11.254, 13.967, 5.785], [5.289, 5.642, 5.472], [9.834, 2.68, 6.858], [2.744, 9.863, 0.251], [13.238, 9.783, 11.978], [6.637, 13.277, 6.324], [7.195, 9.581, 5.37], [2.031, 5.499, 6.917], [10.127, 5.398, 13.654], [6.929, 9.255, 9.65], [10.741, 7.726, 2.307], [12.496, 7.661, 5.64]]}}, "structure_relaxed_by_dft": {"cubic_cell_side_angstrom": 14.029, "positions_angstrom": {"As": [[8.673, 1.832, 8.633], [0.061, 9.455, 5.745], [2.99, 9.233, 8.393], [9.051, 2.263, 2.667], [4.217, 1.507, 11.593], [6.102, 11.82, 7.963], [13.577, 4.507, 10.833], [0.451, 4.55, 4.653], [7.413, 10.893, 11.743], [11.889, 13.988, 11.23], [5.088, 10.511, 4.085], [9.71, 5.528, 1.833], [13.039, 6.867, 2.368], [2.822, 12.537, 2.501], [11.548, 7.527, 13.147], [3.227, 2.478, 1.369], [3.184, 5.06, 11.156], [2.166, 13.23, 7.804], [12.133, 12.124, 4.332], [11.314, 13.481, 2.269], [3.296, 12.72, 13.997]], "In": [[0.063, 6.6, 7.901], [9.505, 2.111, 12.603], [13.857, 10.955, 0.292], [6.906, 7.386, 4.394], [7.59, 3.859, 5.825], [13.964, 1.227, 0.416], [9.101, 12.278, 6.186], [1.842, 1.016, 4.781], [5.15, 8.032, 11.339], [0.783, 3.113, 7.863], [6.845, 4.94, 9.7], [8.969, 7.76, 10.825], [3.86, 5.318, 3.383], [7.506, 8.945, 0.67], [12.698, 13.093, 7.885], [1.255, 8.205, 12.448], [2.129, 8.824, 2.654]], "S": [[4.925, 8.664, 2.8], [1.786, 6.364, 2.478], [8.148, 10.674, 2.293], [0.893, 6.409, 10.424], [2.17, 3.364, 3.746], [12.112, 1.501, 2.207]], "Se": [[1.031, 13.038, 9.727], [12.529, 4.546, 8.646], [13.517, 9.723, 2.667], [0.574, 9.416, 8.247], [9.303, 9.637, 12.779], [4.828, 4.224, 1.235], [12.187, 2.023, 12.494], [1.11, 13.212, 13.117], [2.311, 8.836, 5.271], [3.758, 11.435, 7.117], [5.246, 3.65, 11.866], [6.931, 2.44, 3.764], [9.205, 3.552, 10.347], [6.44, 2.919, 8.031], [4.372, 6.224, 9.365], [3.439, 6.681, 12.994], [7.97, 6.933, 8.102], [11.427, 6.956, 10.79], [11.723, 1.122, 9.151], [10.429, 10.574, 4.689], [7.153, 6.3, 12.033], [3.089, 9.794, 10.67], [5.193, 12.564, 10.198], [7.982, 2.785, 0.537], [5.643, 10.059, 13.214], [8.989, 13.861, 2.618], [12.611, 4.541, 2.922], [1.096, 2.688, 10.382], [9.539, 13.668, 11.71], [0.688, 12.715, 6.037], [6.36, 11.901, 2.544], [4.595, 0.863, 13.961], [6.291, 0.501, 10.868], [9.505, 11.631, 8.713], [1.514, 3.26, 13.948], [11.704, 10.847, 8.768], [3.124, 1.281, 7.298], [8.918, 6.223, 6.027], [4.132, 0.051, 3.75], [0.766, 13.776, 2.615], [13.594, 2.417, 5.604], [11.544, 12.365, 0.244], [13.604, 6.451, 13.972], [7.405, 6.564, 1.828], [11.187, 13.916, 5.702], [5.266, 5.669, 5.486], [9.84, 2.646, 6.742], [2.388, 9.929, 0.283], [13.234, 9.772, 12.076], [6.796, 13.586, 6.547], [6.819, 9.721, 5.579], [2.067, 5.214, 6.911], [10.276, 5.368, 13.575], [7.024, 9.405, 9.846], [10.74, 7.654, 2.319], [12.756, 7.439, 5.786]]}}, "run_times": ["melt and quench on a learned NEP in LAMMPS, and an anneal on PET-MAD-S 1.6, 6 runs (100 atoms): 1,122 to 1,451 s each on 4 vCPUs (AMD EPYC).", "r²SCAN+rVV10 relaxation in VASP, 6 runs (100 atoms): 554 to 2,701 s each on 16 vCPUs (AMD EPYC).", "r²SCAN response to a field in VASP, with no result, 3 runs: 132 to 163 s each on 16 vCPUs (AMD EPYC, Intel Xeon).", "r²SCAN+rVV10 elastic constants in VASP, 6 runs (100 atoms): 760 to 1,580 s each on 16 vCPUs (AMD EPYC, Intel Xeon).", "HSE06 levels in VASP, 4 runs (100 atoms): 170 to 358 s each on 16 vCPUs (AMD EPYC).", "r²SCAN optical spectrum in VASP, 4 runs (100 atoms): 452 to 1,097 s each on 16 vCPUs (AMD EPYC).", "r²SCAN response to a field in VASP (100 atoms): 1,997 s on 16 vCPUs (AMD EPYC).", "r²SCAN+rVV10 force constants in VASP (100 atoms): 520 s on 16 vCPUs (Intel Xeon)."]}